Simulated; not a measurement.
{"formula": "Mn5Si3", "space_group": "P6_3/mcm", "property": "relaxed structure and ground state", "method": {"name": "r²SCAN", "program": "dft", "in_general": "The crystal is relaxed with density functional theory in a plane-wave PAW code, using r²SCAN, a meta-GGA functional, with spin. DFT starts from a learned potential's guess (PET-MAD or PET-OMat) where that lies near the starting structure, and from the starting structure too where the guess goes far. A few collinear magnetic orders are tried wherever a moment survives, and the relaxation keeps the starting symmetry unless such an order lowers it. All this is at 0 K, for perfectly ordered crystals, without zero-point energy, spin–orbit coupling, a Hubbard U or long-range dispersion forces.", "caveats": ["In our tests r²SCAN made most magnetic metals' net moments too large, a few by over half. A weak moment can be several times too large, and even a large one may not be real."]}, "notes": ["In our tests r²SCAN made most magnetic metals' net moments too large, a few by over half. A weak moment can be several times too large, and even a large one may not be real."], "structure": {"cell": {"a": 6.961, "c": 4.822}, "sites": [["Mn", "4d", "1/3", "2/3", 0], ["Mn", "6g", 0.2429, 0, 0.25], ["Si", "6g", 0.5999, 0, 0.25]], "relaxed_in": "r²SCAN", "starting_structure": "a measured one from the Crystallography Open Database", "before_relaxation": {"space_group": "P6_3/mcm", "cell": {"a": 6.91, "c": 4.814}, "sites": [["Mn", "4d", "1/3", "2/3", 0], ["Mn", "6g", 0.2358, 0, 0.25], ["Si", "6g", 0.5992, 0, 0.25]]}}, "values": {"volume_Å3_per_atom": 12.65, "density_g_per_cm3": 5.89, "formation_energy_eV_per_atom": -0.378, "cohesive_energy_eV_per_atom": 4.15, "band_gap_eV": 0.0, "magnetic_order": "ferromagnetic", "net_spin_moment_μB_per_formula_unit": 14.02, "largest_atomic_spin_moment_μB": 3.25}, "measured": ["Measured at an unlisted temperature: a = 6.910 Å and c = 4.814 Å (Acta Chemica Scandinavica, 1960; COD 9016260). The relaxed volume is 1.6% larger. In the measured cell, the relaxed fractional coordinates put every atom within 0.05 Å of its measured place."], "notes_on_the_results": {"notes": ["Relaxed Mn₅Si₃: space group P6_3/mcm, 16 atoms in the primitive cell, 12.65 Å³ per atom, 5.89 g/cm³", "Neighbours: Mn1 has 8 Mn (2 at 2.41 and 6 at 2.95 Å) and 6 Si at 2.44 Å. Mn2 has 5 Si (2 at 2.43, 1 at 2.49 and 2 at 2.65 Å) and 10 Mn (2 at 2.93, 4 at 2.94 and 4 at 2.95 Å). Si has 9 Mn at 2.43 to 2.65 Å and 2 Si at 2.78 Å.", "Formation energy: −0.378 eV per atom, from antiferromagnetic δ-Mn (space group Im-3m, lower in r²SCAN than its usual form) and Si (space group Fd-3m).", "Cohesive energy: 4.15 eV per atom, from free atoms. The elements' own are Mn 3.23, Si 4.67. The calculated values leave out spin–orbit coupling, which lowers the cohesive energy of this crystal by 0.01 eV per atom, to 4.14. That estimate has only the changes in the elements' own cohesive energies.", "Magnetism: ferromagnetic, with a net moment of 14.02 μB per formula unit (μ₀M = 1.615 T). The moments within atomic spheres, whose radii are about 0.4 of each atom's shortest bond and so grow with it, are Mn1 2.34, Mn2 3.25, Si −0.17 μB.", "This is the lowest state found from 15 collinear starts. On the structure relaxed from parallel spins, rougher runs with fewer k-points give the states these energies in meV per Mn, by the share of pairs that are opposed: parallel, 0; half of Mn1–Mn1 at 2.41 Å, 2/3 of Mn2–Mn2 at 2.93 Å, half at 2.94 Å and 1/4 of Mn1–Mn2 at 2.95 Å, +94; none of Mn1–Mn1 at 2.41 Å, none of Mn2–Mn2 at 2.93 Å, none at 2.94 Å and all of Mn1–Mn2 at 2.95 Å, +102; all of Mn1–Mn1 at 2.41 Å, none of Mn2–Mn2 at 2.93 Å, all at 2.94 Å and half of Mn1–Mn2 at 2.95 Å, +202. With each relaxed and with the full k-points, the best other state lies 88 meV per Mn higher. The list leaves out further states, from +105 up.", "Band gap (r²SCAN): none, so it is a metal. The density of states at the Fermi level, averaged over about 0.1 eV, is 0.35 per eV per atom. Its spin polarisation is 8%, in favour of the minority spin."]}, "run_times": {"this_calculation": ["r²SCAN single point, 8 runs (16 atoms, spin-polarised): from 8 s (80 k-points) to 66 s (200 k-points, light settings) on 4 vCPUs, summing to 5.2 min.", "r²SCAN single point, 10 runs (spin-polarised): from 5 s (16 atoms, 200 k-points, light settings) to 46 s (32 atoms, 245 k-points) on 16 vCPUs, summing to 3.3 min.", "r²SCAN relaxation, 3 runs (spin-polarised): from 11 s (16 atoms, 288 k-points, 6 steps) to 48 s (32 atoms, 96 k-points, 7 steps) on 16 vCPUs (AMD EPYC), summing to 73 s.", "r²SCAN single point, 2 runs (16 atoms, 200 k-points, spin-polarised, light settings): 83 s to 3.7 min each on 16 vCPUs (Intel Xeon).", "r²SCAN single point, with its SCF unconverged (16 atoms, 200 k-points, spin-polarised, light settings): 5.4 min on 4 vCPUs (AMD EPYC).", "r²SCAN single point with band energies (16 atoms, 490 k-points, bands at 120 k-points, spin-polarised): 14 s on 16 vCPUs (AMD EPYC).", "Together these used 3.3 vCPU-hours."]}}